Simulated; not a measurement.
{"formula": "Sr3Al2Sn2", "space_group": "Immm", "property": "Seebeck coefficient against doping and temperature", "of": {"carriers": "electrons"}, "method": {"name": "Boltzmann equation at a constant relaxation time, on r²SCAN's bands with spin–orbit coupling", "program": "The DFT code and BoltzTraP2 26.3.1", "known_error": "In our tests on six undoped semimetals at 300 K, it had the wrong sign in four, and missed the measured coefficients by 9 to 177 μV/K. In later tests with the DFT code on ScAs and WSi₂, whose bands overlap by over 1 eV, it had the right signs, and missed their small coefficients by up to 7 μV/K. Our only test on a doped crystal whose bands overlap by over 0.1 eV in r²SCAN was Cu₃SbSe₄, which is really a semiconductor, and there it missed measured coefficients by up to 340 μV/K. Our checks add no k-points between the lines that a note describes, so a value can occasionally be off by several times what they show, above all where many bands cross near an edge, as in a supercell."}, "notes": ["Each mass is that of one parabolic band with as many electrons and the same conductivity or Seebeck coefficient. Those are of the electrons alone, and count the undoped crystal's own among them. The Seebeck mass is null where no such band was found.", "The values without an axis are for grains of all orientations side by side.", "While one sign of carrier conducts, the coefficient depends on how the relaxation time changes with energy, and not on its length. The second set of values has scattering in proportion to the density of states, which in doped crystals missed measurements by more, nearly always falling short, and sometimes had the wrong sign. Among undoped semimetals it had the measured sign in CoSi, NbP, NbAs, TaAs and ScAs, but on r²SCAN's bands not in Fe₂VAl.", "Doping only moves the Fermi level in the static crystal's bands, which is crude at 10²¹ per cm³. Phonon drag and polarons are left out, and whether the crystal can be so doped or so heated isn't calculated."], "caution": "Some of these results are doubtful; see the notes after them.", "values": {"net_doping_per_cm3": [1e+18, 1e+19, 1e+20, 1e+21], "seebeck_coefficient_microvolt_per_K": {"300 K": [-2, -2, -2, -1], "600 K": [-6, -6, -5, -3], "900 K": [-10, -10, -10, -8]}, "seebeck_coefficient_with_scattering_by_density_of_states_microvolt_per_K": {"300 K": [-11, -11, -11, -2], "600 K": [-7, -7, -8, -2], "900 K": [-2, -2, -3, 2]}, "seebeck_coefficient_by_axis_microvolt_per_K": {"a": {"300 K": [-11, -11, -10, -6], "600 K": [-20, -20, -19, -13], "900 K": [-28, -28, -27, -21]}, "b": {"300 K": [9, 9, 9, 8], "600 K": [13, 13, 13, 14], "900 K": [14, 14, 15, 17]}, "c": {"300 K": [-10, -10, -9, -6], "600 K": [-25, -25, -24, -21], "900 K": [-44, -44, -44, -49]}}, "conductivity_over_relaxation_time_1e18_per_ohm_m_s": {"300 K": [110, 110, 110, 110], "600 K": [110, 110, 110, 110], "900 K": [110, 110, 110, 110]}, "conductivity_over_relaxation_time_by_axis_1e18_per_ohm_m_s": {"a": {"300 K": [160, 160, 160, 180], "600 K": [160, 160, 160, 180], "900 K": [160, 160, 160, 180]}, "b": {"300 K": [140, 140, 140, 130], "600 K": [140, 140, 140, 130], "900 K": [140, 140, 140, 130]}, "c": {"300 K": [17, 17, 17, 19], "600 K": [16, 16, 17, 19], "900 K": [16, 16, 16, 20]}}, "undoped_seebeck_coefficient_microvolt_per_K": {"300 K": -2, "600 K": -6, "900 K": -10}, "undoped_seebeck_coefficient_with_scattering_by_density_of_states_microvolt_per_K": {"300 K": -11, "600 K": -7, "900 K": -2}, "undoped_seebeck_coefficient_by_axis_microvolt_per_K": {"a": {"300 K": -11, "600 K": -20, "900 K": -28}, "b": {"300 K": 9, "600 K": 13, "900 K": 14}, "c": {"300 K": -10, "600 K": -25, "900 K": -44}}, "undoped_conductivity_over_relaxation_time_1e18_per_ohm_m_s": {"300 K": 110, "600 K": 110, "900 K": 110}, "undoped_conductivity_over_relaxation_time_by_axis_1e18_per_ohm_m_s": {"a": {"300 K": 160, "600 K": 160, "900 K": 160}, "b": {"300 K": 140, "600 K": 140, "900 K": 140}, "c": {"300 K": 17, "600 K": 16, "900 K": 16}}, "undoped_carriers_of_each_sign_per_cm3": {"300 K": 1.8e+21, "600 K": 1.8e+21, "900 K": 1.9e+21}, "fermi_level_above_the_conduction_band_bottom_eV": {"300 K": [0.63, 0.63, 0.64, 0.75], "600 K": [0.63, 0.63, 0.64, 0.75], "900 K": [0.63, 0.63, 0.64, 0.75]}, "conductivity_mass_in_electron_masses": {"300 K": [1.1, 1.1, 1.1, 1.3], "600 K": [1.1, 1.1, 1.1, 1.3], "900 K": [1.1, 1.1, 1.1, 1.3]}, "seebeck_mass_in_electron_masses": {"300 K": [0.47, 0.47, 0.44, null], "600 K": [0.53, 0.53, 0.51, 0.4], "900 K": [0.59, 0.59, 0.58, 0.6]}, "highest_power_factor_over_relaxation_time_1e10_W_per_m_K2_s": {"300 K": 0.046, "600 K": 0.34, "900 K": 1.0}, "doping_at_that_power_factor_per_cm3": {"300 K": 1e+17, "600 K": 1e+17, "900 K": 1e+17}, "seebeck_coefficient_at_that_power_factor_microvolt_per_K": {"300 K": -2, "600 K": -6, "900 K": -10}, "overlap_of_these_bands_eV": 1.36}, "structure": {"cell": {"a": 4.492, "b": 4.989, "c": 19.94}, "sites": [["Sr", "2a", 0, 0, 0], ["Sr", "4j", 0.5, 0, 0.1824], ["Al", "4i", 0, 0, 0.4367], ["Sn", "4j", 0.5, 0, 0.3592]], "relaxed_in": "r²SCAN", "starting_structure": "a measured one from the Crystallography Open Database"}, "ground_state": {"method": "r²SCAN", "program": "dft", "energy_above_hull_meV_per_atom": 0, "magnetic_order": "none"}, "notes_on_the_results": {"notes": ["The undoped crystal's own electrons and holes change the coefficient by 10 μV/K or more up to 10²¹ per cm³ at 300 K, up to 10²¹ at 600 K and up to 10²¹ at 900 K, and the second set's often at heavier doping and lower temperature too. Those values hang on the overlap, and on giving electrons and holes the same relaxation time. r²SCAN can close a real gap. HSE06 gives these bands no gap.", "The bands have an overlap of 1.36 eV, against an overlap of 1.32 eV without spin–orbit coupling. A narrow gap or an overlap can change much with the method, and these results with it.", "Within 0.3 eV of their bottom, the conduction bands have minima at the zone-boundary point k = (0.5, 0.5, 0.5) (2 valleys). Here k is in the reciprocal axes of the conventional cell. Valleys with a barrier of under 15 meV between them count as one. Where two bands cross, the interpolation can make the crossing look like a valley.", "The sums count the calculated bands' states within 1.2 eV of the band edges, with BoltzTraP2's limit on the Fermi function's argument (fd._FD_XMAX) set to 60. For the second set, our script finds the mean squared velocity at each energy in bins of 0.005 meV, on up to eight randomly shifted k-meshes.", "BoltzTraP2 interpolated the bands from 2,380 k-points that symmetry leaves distinct, and misses further points in and around the overlap by about 1 meV. The crystal's lattice planes lie up to 10.0 Å apart, so each k-point near a band edge was put on a line of 16 across the zone, at right angles to those planes. As a check, the sums were repeated with lines of half as many, and with a Fourier series that is smoother from one line to the next, and on a coarser mesh of the interpolated bands, each time with other random shifts. That changes the given tables of Seebeck coefficients and conductivities by 1% or less, with a coefficient's size taken as at least 86 μV/K and at most 500.", "If the real crystal has a gap, even HSE06 may leave it too narrow or closed, since the structure was relaxed without one, which can move the bonds that set it.", "The undoped values hang on the overlap, and the coefficient above all on the assumption that electrons and holes have the same relaxation time.", "The highest power factor is sought among the dopings of 10¹⁷ to 10²¹ per cm³ that give the coefficient the carriers' own sign, and leave the Fermi level within 0.5 eV of the overlap. At 300, 600 and 900 K it is still rising at one of those limits. At 300, 600 and 900 K its coefficient is under 100 μV/K in size, so the carriers' own conduction of heat would leave a poor thermoelectric."]}, "run_times": {"this_property": ["r²SCAN+SOC single point with band energies, 11 runs (7 atoms, 243 k-points): from 14 s (bands at 40 k-points) to 2.0 min (bands at 232 k-points) on 16 vCPUs, summing to 10 min.", "BoltzTraP2, band interpolation and Boltzmann transport, 4 runs (7 atoms, 11 bands): from 62 s (1,619 irreducible k-points) to 2.4 min (2,380 irreducible k-points) on 4 vCPUs (AMD EPYC), summing to 6.4 min.", "BoltzTraP2, band interpolation and search for valleys (7 atoms, 11 bands, 760 irreducible k-points): 15 s on 4 vCPUs (AMD EPYC).", "Together these used 3.2 vCPU-hours."]}}